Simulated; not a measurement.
{"formula": "CaLaN", "space_group": "P3m1", "property": "band gap", "method": {"name": "HSE06, without phonons or spin–orbit coupling", "program": "dft", "known_error": "In our tests HSE06 closed several narrow gaps, of up to 0.3 eV, and an optical one of 0.75 eV. A zero can also be false where the real crystal has a lower symmetry."}, "notes": ["The calculation keeps the crystal's symmetry, so it could miss a gap that needs orbitals or charges to order, or atoms to pair."], "caution": "The crystal's structure or ground state is in some doubt; see the notes after the results.", "structure": {"cell": {"a": 3.606, "c": 6.44}, "sites": [["Ca", "1a", 0, 0, 0], ["La", "1b", "1/3", "2/3", 0.4321], ["N", "1c", "2/3", "1/3", 0.2276]], "relaxed_in": "r²SCAN+rVV10", "starting_structure": "a calculated one from the Alexandria database"}, "values": {"band_gap_eV": 0.0}, "ground_state": {"method": "r²SCAN+rVV10", "program": "dft", "energy_above_hull_meV_per_atom": 106, "band_gap_eV": 0.0, "magnetic_order": "none"}, "notes_on_the_results": {"notes": ["The remaining notes are on the crystal's structure and ground state.", "Another structure of this formula, one from Alexandria in space group P4/nmm, lies 49 meV per atom below the crystal."]}, "run_times": {"this_property": ["HSE06 single point with band energies (3 atoms, 243 k-points, bands at 7 k-points): 30 s on 16 vCPUs (Intel Xeon)."]}}